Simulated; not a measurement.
{"title": "HCl breaking the Ge–Si back bond of (*Ge)(*Si)GeCl₂, on Si₀.₅Ge₀.₅(100)-(2×1), with one Cl on each dimer atom (after 1 Cl₂), at site 5", "sort": "cleavage of a back bond", "process": "chemical etching, by neutral molecules or atoms in a vacuum, with no ions, light or solvent", "equation": "(*Ge)(*Si)GeCl₂ + HCl(g) → (*Ge)GeCl₃ + *SiH", "notation": "A star marks an atom that is bound to the rest of the solid, a dot a dangling bond, and (g) one molecule or atom in the gas.", "surface": "Si₀.₅Ge₀.₅(100)-(2×1), with one Cl on each dimer atom. The surface had already been through (*Ge)(*Si)(*SiCl)GeCl + Cl₂(g) → (*Ge)(*Si)GeCl₂ + *SiCl₂. Each earlier step gave the lowest such product that a search found, whatever its barrier.", "molecules": ["HCl, hydrogen chloride"], "series": [{"series": "A molecule breaks one of a surface atom's bonds (the proton's relay: none; the surface: Si₀.₅Ge₀.₅(100)-(2×1), with one Cl on each dimer atom; the site: 5; the bond: to *Si (a back bond); the atom's end groups: Cl₂; the atom's bonds to the solid: 2; the earlier steps: 1 × Cl₂)", "what_changes": "the etchant", "here": "HCl"}, {"series": "A molecule breaks one of a surface atom's bonds (the etchant: HCl; the proton's relay: none; the surface: Si₀.₅Ge₀.₅(100)-(2×1), with one Cl on each dimer atom; the site: 5; the atom's end groups: Cl₂; the atom's bonds to the solid: 2; the earlier steps: 1 × Cl₂; the kind of bond: one to the solid)", "what_changes": "the bond", "here": "to *Si (a back bond)"}, {"series": "A molecule breaks one of a surface atom's bonds (the etchant: HCl; the proton's relay: none; the atom's end groups: Cl₂; the atom's bonds to the solid: 2; the earlier steps: 1 × Cl₂; the kind of bond: one to the solid)", "what_changes": "the surface and its site, and where an atom has unlike bonds the one that breaks", "here": "Si₀.₅Ge₀.₅(100)-(2×1), with one Cl on each dimer atom; site 5; (*Ge)(*Si)GeCl₂; bond to *Si (a back bond)"}, {"series": "A molecule breaks one of a surface atom's bonds (the etchant: HCl; the proton's relay: none; the surface: Si₀.₅Ge₀.₅(100)-(2×1), with one Cl on each dimer atom; the site: 5; the atom's end groups at first: Cl; the kind of bond: one to the solid; the earlier steps' gas: Cl₂)", "what_changes": "the number of earlier steps on that atom, and where an atom has unlike bonds the one that breaks", "here": "1, (*Ge)(*Si)GeCl₂, bond to *Si (a back bond)"}, {"series": "A molecule breaks one of a surface atom's bonds (the etchant: HX; the proton's relay: none; the surface: Si₀.₅Ge₀.₅(100)-(2×1), with one X on each dimer atom; the site: atom 54, (*Ge)(*Si)GeX₂; the bond: to *Si (a back bond); the atom's end groups: X₂; the atom's bonds to the solid: 2; the earlier steps: 1 × X₂)", "what_changes": "the halogen X", "here": "Cl"}], "method": {"slab": "The slab was cut from the bulk crystal, with 7 atomic layers and an H-capped back. The lowest 2 layers and their H are held. For this record DFT relaxed all but the 32 held atoms of the slab's 82 (Ge₂₈Si₂₈H₁₆Cl₁₀), in a periodic cell of 11.07 by 11.07 Å at 90° (1.22 nm²) that is 27.5 Å high. The cell's sides and the held atoms' places were set beforehand, with our DFT code, another plane-wave PAW code.", "dft": "Plane-wave PAW DFT in VASP 6.6.1, with a cutoff of 500 eV, a 2×2 mesh of k-points shifted from Γ by 0.5 and 0.5 of a step, Gaussian smearing of 0.01 eV and a dipole correction. Each gas is one molecule in a box, at the same cutoff. The PAW datasets are VASP's Cl_h, Ge_GW, Ge_d, H_GW and Si, whose projectors are applied in real space on slabs. Of an element's two, the one with the d shell as valence is for its atoms in the bonds that the search named, those that leave, those bound to N, O or F before the step, and a gas's. Structures were converged on r²SCAN+rVV10's own forces, to 0.03 eV/Å unless a doubt says otherwise, by our optimiser, in which a learned potential only chooses the next point. Each energy is then a single point from a fresh start, with its total moment held at a whole number. Where a closed shell on a slab had orbitals that polarise easily, or a narrow gap, a start with opposed moments was tried too, and a triplet if that won, if the gap was narrow or, in r²SCAN+rVV10, if one atom had filled and empty levels close together. A molecule with a small gap was tried at other total moments. Other methods began from r²SCAN+rVV10's moments, and on a slab kept an open shell's total. The lowest state is given, and that search can miss a lower one. The values in HSE06-D3(BJ), rev-vdW-DF2 and RPBE are such single points on r²SCAN+rVV10's structures, and not those methods' own minima or saddles. RPBE has no dispersion term, so can put a state that dispersion binds, as it does a large adsorbed molecule, far too high. Short launches in RPBE start each run, seed its spins, and print the charges of r²SCAN+rVV10's orbitals, which they then hold still. Their energies and forces, of which VASP can warn, aren't used. HSE06's exact exchange is on VASP's coarser grid (PRECFOCK = Fast), which by an estimate puts about 1% of such cases off by 0.02 to 0.05 eV, or over 10% of a small value.", "search": "Paths were searched with the potential PET-MAD (PET-MAD-S 1.6, learned from r²SCAN without spin), with D3(BJ) added. From 1 choice of reacting atoms it relaxed 313 poses with the bonds half made, tried to climb from 31 of them to saddles, and drove the bonds from 30 other starts, and found 19 paths, repeats included. One of the lowest paths was then tried in DFT. A path, or another reaction altogether, may exist. Beside those counts, a second search from 23 new starts, with another learned potential, offered DFT no further path.", "zero_point_terms": "They are harmonic, from the vibrations of 10 atoms at and around the reacting bonds, with all the others held. DFT's are from central differences of 0.03 Å, which soften the turning of an X–H, so that a free H₂'s or HF's reads up to about 200i cm⁻¹. "}, "known_errors": ["Where 17 saddles from the same search were set against experiments, mostly for small molecules on silicon and metals, r²SCAN+rVV10's energy from the gas was off by 0.38 eV on average (70% of their mean size), and too low in 16. Against seven measured activation energies of eliminations from silanes, halodisilanes and germanes in the gas, r²SCAN+rVV10 with zero-point terms was off by 0.18 eV on average (8%), and missed our mark on the changes between like reactions (0.28 eV off, or about 100% of their mean size). On those molecules ωB97M-V (7%) and CCSD(T) (5%) met our marks. The highest step of one atom's removal didn't predict the measured activation energies of eight whole etches of Si and SiO₂, and missed our mark. Three of those, all by halogens or their atoms, had a stage for which no path to a stable product was found, and the other five were off by 0.8 eV on average (about 80%). These checks, and any counts of repeated searches, are from calculations in our DFT code, another code. The quickest 26 of 28 steps that were searched afresh in both codes had the same sort of outcome, though in one a search found only a part of the path. Their r²SCAN+rVV10 barriers and other energies differed by a mean 0.018 eV (under 2%), and by at most 0.05 eV but for two reaction energies (0.13 and 0.28 eV), whose searches probably found different products. The other 2 weren't compared.", "In a random 44 steps with a whole barrier, a harder search from another seed moved that by a mean 0.04 eV (3%), and lowered no highest saddle by over 0.05 eV, but in two it found only a barrier 0.3 or 0.5 eV (5 or 48%) higher. Of eight with a partial or stray path, it lowered one by 1.05 eV (75% of those barriers' mean). Of 11 with no barrier, it gave a saddle in one. ", "Energies are electronic ones, extrapolated to no smearing, with no zero-point, thermal or entropy terms and no spin–orbit coupling. They hold for this slab and coverage, and the slab's size wasn't varied for this case.", "A surface that earlier steps prepared may not be in its lowest form. "], "doubts": ["The alloy is one random arrangement, with each layer half Ge and every dimer Si–Ge, whereas Ge gathers at a real face.", "Some of these results are doubtful; see the notes after them."], "reacting_bonds": {"mechanism_searched": "The reacting Ge atom gains Cl, and the Si atom from which it parts gains H.", "where_the_product's_search_began": "directly", "bonds_to_form": ["Ge54–Cl83", "Si43–H84"], "bonds_to_break": ["Cl83–H84", "Ge54–Si43"]}, "outcome": "No path for this step was found, so the barrier is unknown. The search ended thus: “It reacted in another way first.” The product is the lowest that a separate search with the potential found, relaxed by DFT.", "values": [{"quantity": "barrier", "definition": "No path was found.", "eV": null}, {"quantity": "adsorption energy", "definition": "The energy of the adsorbed complex less that of the reactants apart. It's negative where the gas binds, before it reacts. Only places near the reacting sites were searched.", "eV": {"r²SCAN+rVV10": -0.18, "HSE06-D3(BJ)": -0.19, "rev-vdW-DF2": -0.18, "RPBE": 0.04}, "agreement": "The slab's 3 methods with dispersion agree on the sign, and span 0.01 eV, or 6% of r²SCAN+rVV10's value. RPBE, without dispersion, has the opposite sign to r²SCAN+rVV10.", "zero_point_term_to_add_eV": {"r²SCAN+rVV10": 0.03}}, {"quantity": "reaction energy", "definition": "The energy of the surface after the step less that of the reactants apart. It's negative where the step releases energy.", "eV": {"r²SCAN+rVV10": 0.11, "HSE06-D3(BJ)": 0.19, "rev-vdW-DF2": 0.1, "RPBE": 0.86}, "agreement": "The slab's 3 methods with dispersion agree on the sign, and span 0.09 eV, or 82% of r²SCAN+rVV10's value. RPBE, without dispersion, has the same sign as r²SCAN+rVV10.", "zero_point_term_to_add_eV": {"r²SCAN+rVV10": 0.07}}], "states": {"about": "All of these are r²SCAN+rVV10's, unless a key names another method. An atom's number is its place in the cell, and a bonded neighbour is any atom within about 1.3 times the sum of the covalent radii, which at a saddle can be a mere contact. Energies count from the surface before the step, with any arriving gas far away. Stiff vibrations are the harmonic ones above 1300 cm⁻¹, of the atoms around the reacting bonds alone. A slab's gap and edges are those of the whole thin slab at its k-points, surface states and underside included, so they aren't the material's own. Those points omit Γ, so they can overstate even the slab's gap, and serve only to compare states. Where a molecule has no bound empty level, its LUMO is a state of its box. The dipole is the whole cell's, and is positive where its positive end is on top. Bader's charges are left out where their basins were doubtful, and on a slab with covalent bonds between like atoms, where their signs can mislead. Hirshfeld's are on another scale, and are usually several times smaller. ", "in_order": [{"state": "the surface before the step", "is": "a minimum", "lengths_Å": {"Ge54–Si43": 2.44}, "bonded_neighbours_Å": {"Si43": "Si51 2.35, Si35 2.36, Si34 2.42, Ge54 2.44", "Ge54": "Cl81 2.18, Cl78 2.27, Si43 2.44, Ge46 2.52"}, "hirshfeld_charges_e": {"Si43": -0.01, "Ge54": 0.22}, "gap_eV": {"r²SCAN+rVV10": 1.43, "HSE06-D3(BJ)": 1.84}, "band_edges_from_the_vacuum_eV": {"r²SCAN+rVV10": {"highest_filled": -6.28, "lowest_empty": -4.85}, "HSE06-D3(BJ)": {"highest_filled": -6.55, "lowest_empty": -4.7}}, "dipole_e_Å": -0.9}, {"state": "the arriving gas", "is": "a molecule of HCl", "lengths_Å": {"Cl83–H84": 1.28}, "stiff_vibrations_per_cm": [2979], "bonded_neighbours_Å": {"Cl83": "H84 1.28", "H84": "Cl83 1.28"}, "hirshfeld_charges_e": {"Cl83": -0.11, "H84": 0.11}, "homo_lumo_gap_eV": {"r²SCAN+rVV10": 7.79, "HSE06-D3(BJ)": 8.3}}, {"state": "the adsorbed complex", "is": "a minimum off the path, the lowest that was found with the gas whole, which may lie at another site", "energy_eV": -0.18, "lengths_Å": {"Cl83–H84": 1.29, "H84–Cl80": 2.49, "Cl83–Cl82": 3.64}, "stiff_vibrations_per_cm": [2861], "bonded_neighbours_Å": {"Cl80": "Ge56 2.18", "Cl82": "Si55 2.06", "Cl83": "H84 1.29", "H84": "Cl83 1.29"}, "hirshfeld_charges_e": {"Cl80": -0.11, "Cl82": -0.03, "Cl83": -0.13, "H84": 0.06}, "gap_eV": {"r²SCAN+rVV10": 1.43, "HSE06-D3(BJ)": 1.84}, "dipole_e_Å": -1.08}, {"state": "the surface after the step", "is": "a minimum", "energy_eV": 0.11, "lengths_Å": {"Ge54–Cl83": 2.21, "Si43–H84": 1.49, "Cl83–H84": 2.91, "Ge54–Si43": 3.43}, "stiff_vibrations_per_cm": [2136], "bonded_neighbours_Å": {"Si43": "H84 1.49, Si35 2.34, Si34 2.35, Si51 2.35", "Ge54": "Cl81 2.15, Cl78 2.20, Cl83 2.21, Ge46 2.63", "Cl83": "Ge54 2.21", "H84": "Si43 1.49"}, "hirshfeld_charges_e": {"Si43": 0.03, "Ge54": 0.29, "Cl83": -0.1, "H84": -0.1}, "gap_eV": {"r²SCAN+rVV10": 1.44, "HSE06-D3(BJ)": 1.9}, "band_edges_from_the_vacuum_eV": {"r²SCAN+rVV10": {"highest_filled": -6.39, "lowest_empty": -4.95}, "HSE06-D3(BJ)": {"highest_filled": -6.69, "lowest_empty": -4.79}}, "dipole_e_Å": -0.92}]}, "structures": {"about": "Positions in Å of the reacting groups and the atoms that hold them, with the vacuum along +z. The minima and saddles are r²SCAN+rVV10's. The slab is periodic in its plane, so two bonded atoms may be printed a cell apart.", "the surface before the step": "Si34 5.53 8.34 12.67; Si35 2.72 11.05 12.40; Si43 4.08 9.84 13.91; Ge46 1.43 6.85 14.02; Si51 4.96 11.60 15.18; Ge54 3.08 8.18 15.39; Cl78 5.24 8.05 16.06; Cl81 2.43 7.62 17.40", "the surface after the step": "Si34 5.58 8.27 12.55; Si35 2.82 11.09 12.32; Si43 4.21 9.81 13.69; Ge46 1.32 6.96 14.21; Si51 5.08 11.47 15.11; Ge54 2.69 8.02 16.19; Cl78 4.87 7.88 15.92; Cl81 2.38 6.88 17.98; Cl83 2.87 10.09 16.94; H84 3.04 9.06 14.23"}, "notes_on_the_results": {"doubts": ["The layer is crowded, with a Cl of the reacting atom 3.04 Å from another atom's, and the energies include that strain or its relief."]}, "run_times": ["search for the lowest product with the learned potential PET-MAD and D3(BJ), 2 runs (82 to 84 atoms): 224 to 259 s each on 16 vCPUs (AMD EPYC).", "r²SCAN+rVV10 relaxation in VASP, with the learned potential PET-MAD choosing the steps (80 atoms): 689 s on 16 vCPUs (AMD EPYC).", "r²SCAN+rVV10 single point in VASP, after a rough start in RPBE, 9 runs (80 to 84 atoms): 261 to 463 s each on 32 vCPUs (AMD EPYC, Intel Xeon).", "r²SCAN+rVV10 relaxation of a molecule in VASP, with the learned potential PET-MAD choosing the steps, 2 runs (2 atoms): 57 to 92 s each on 8 vCPUs (AMD EPYC).", "r²SCAN+rVV10 single point of a molecule in VASP, after a rough start in RPBE, 2 runs (2 atoms): 91 to 130 s each on 8 vCPUs (AMD EPYC).", "r²SCAN+rVV10 relaxation in VASP, with the learned potential PET-MAD choosing the steps, 8 runs (82 to 84 atoms): 462 to 1,300 s each on 32 vCPUs (AMD EPYC, Intel Xeon).", "relaxations with the learned potential PET-MAD and D3(BJ) (82 atoms): 155 s on 8 vCPUs (AMD EPYC).", "search for the step's paths with the learned potential PET-MAD and D3(BJ), 2 runs (84 atoms): 2,024 to 2,044 s each on 16 vCPUs (AMD EPYC, Intel Xeon).", "starts for a second search with the learned potential PET-MAD and D3(BJ), 2 runs (84 atoms): 149 to 194 s each on 8 vCPUs (AMD EPYC).", "searches for saddles and their ends with a learned potential, and not DFT, 2 runs (84 atoms): 43 to 115 s each on one shared H100.", "r²SCAN+rVV10 search for saddles and their ends in VASP, with the learned potential PET-MAD choosing the steps, 2 runs (84 atoms): 12,210 to 12,451 s each on 32 vCPUs (AMD EPYC).", "rev-vdW-DF2 single point of a molecule in VASP, after a rough start in RPBE (2 atoms): 48 s on 8 vCPUs (AMD EPYC).", "RPBE single point of a molecule in VASP, after a rough start in RPBE (2 atoms): 26 s on 8 vCPUs (AMD EPYC).", "HSE06-D3(BJ) single point of a molecule in VASP, after a rough start in RPBE (2 atoms): 37 s on 8 vCPUs (AMD EPYC).", "rev-vdW-DF2 single point in VASP, after a rough start in RPBE, 4 runs (82 to 84 atoms): 351 to 600 s each on 16 vCPUs (AMD EPYC, Intel Xeon).", "RPBE single point in VASP, after a rough start in RPBE, 4 runs (82 to 84 atoms): 205 to 393 s each on 16 vCPUs (AMD EPYC, Intel Xeon).", "HSE06-D3(BJ) single point in VASP, after a rough start in RPBE, 4 runs (82 to 84 atoms): 568 to 1,568 s each on 32 vCPUs (AMD EPYC, Intel Xeon).", "r²SCAN+rVV10 force constants by finite differences in VASP, 4 runs (82 to 84 atoms): 3,132 to 15,834 s each on 32 vCPUs (AMD EPYC).", "r²SCAN+rVV10 force constants by finite differences in VASP (2 atoms): 359 s on 8 vCPUs (AMD EPYC)."]}